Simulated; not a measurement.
{"formula": "Ti2MoTe6", "space_group": "C2/m", "property": "band gap", "method": {"name": "HSE06, without phonons or spin–orbit coupling", "program": "dft", "known_error": "In our tests HSE06 left no gap in two magnets that are measured to have one of about 1 eV or more."}, "notes": ["The calculation keeps the crystal's symmetry, so it could miss a gap that needs orbitals or charges to order, or atoms to pair.", "Spin–orbit coupling, which is left out, can open a gap in a partly filled 4d or 5d shell.", "The remaining notes are on the crystal's structure and ground state.", "r²SCAN+rVV10 can give a metal moments that are too large, or that the real one lacks, and can choose the wrong order."], "caution": "The crystal's structure or ground state is in some doubt; see the notes after the results.", "values": {"band_gap_eV": 0.0}, "structure": {"cell": {"a": 17.606, "b": 3.722, "c": 8.179, "beta": 111.22}, "sites": [["Ti", "4i", 0.3386, 0, 0.6759], ["Mo", "2a", 0, 0, 0], ["Te", "4i", 0.1674, 0, 0.0817], ["Te", "4i", 0.1681, 0, 0.5794], ["Te", "4i", 0.4984, 0, 0.2519]], "relaxed_in": "r²SCAN+rVV10", "starting_structure": "a calculated one from the Alexandria database"}, "ground_state": {"method": "r²SCAN+rVV10", "program": "dft", "energy_above_hull_meV_per_atom": 65, "band_gap_eV": 0.0, "band_gap_with_spin_orbit_eV": 0.0, "magnetic_order": "antiferromagnetic"}, "notes_on_the_results": {"notes": ["The remaining notes are on the crystal's structure and ground state.", "In its magnetic order, a distortion strains the crystal by up to 0.4%, which is averaged out in the structure that is given."]}, "run_times": {"this_property": ["HSE06 single point with band energies, 2 runs (18 atoms, 36 k-points, bands at 14 k-points, spin-polarised): 1.8 to 2.1 min each on 32 vCPUs (AMD EPYC).", "PBEsol+U single point, 6 runs (18 atoms, 8 k-points, spin-polarised): 13 to 21 s each on 4 vCPUs (AMD EPYC), summing to 1.7 min.", "PBEsol+U search for the lowest filling of the orbitals (18 atoms, 8 k-points, spin-polarised, light settings): 47 s on 4 vCPUs (AMD EPYC).", "Together these used 2.3 vCPU-hours."]}}